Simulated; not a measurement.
{"formula": "Ba(C2H2O4)(C2O4)·2H2O", "space_group": "C2/c", "property": "dielectric response", "method": {"name": "r²SCAN perturbation theory for the field, and r²SCAN+rVV10 finite displacements for the vibrations, at 0 K", "program": "dft"}, "notes": ["Any group that turns in the real crystal, and would add to the static permittivity, is held here in one orientation.", "The indices and the reflectance, at normal incidence, hold well below the gap and above the vibrations, and the polarisability is by Clausius and Mossotti's relation. A single permittivity is a mean over directions, and the single index and the reflectance follow from the mean electronic permittivity. The principal indices are listed lowest first, and the birefringence is their spread.", "Tensors have x along a and y in the plane of a and b, and a Born tensor is that of the atom at its site's listed position, with a row for each direction of the field. An element's sites are numbered in the structure's order.", "The listed frequencies are harmonic, at Γ and transverse, with each degenerate set given once. Stability away from Γ wasn't calculated.", "The remaining notes are on the crystal's structure and ground state.", "The gap in r²SCAN+rVV10 is typically 20 to 30% too narrow, by our tests."], "caution": "Some of these results are doubtful; see the notes after them.", "values": {"static_permittivity": 7.08, "electronic_permittivity": 2.56, "ionic_permittivity": 4.52, "refractive_index": 1.6, "principal_refractive_indices": [1.568, 1.59, 1.645], "birefringence": 0.076, "reflectance_below_the_gap": 0.053, "electronic_polarisability_Å3_per_formula_unit": 17.1, "static_permittivity_tensor": [[7.15, 0, 0.64], [0, 8.34, 0], [0.64, 0, 5.76]], "electronic_permittivity_tensor": [[2.54, 0, 0.05], [0, 2.46, 0], [0.05, 0, 2.69]], "born_charges_e": [{"site": "Ba", "mean": 2.82, "tensor": [[2.88, 0, 0.29], [0, 2.4, 0], [0.13, 0, 3.18]]}, {"site": "H1", "mean": 1.0, "tensor": [[1.09, -1.1, -0.37], [-0.89, 1.64, 0.43], [-0.01, 0.05, 0.27]]}, {"site": "H2", "mean": 0.59, "tensor": [[0.3, -0.01, 0.03], [-0.1, 0.95, 0.24], [0, 0.39, 0.51]]}, {"site": "H3", "mean": 0.46, "tensor": [[0.47, -0.09, -0.14], [-0.02, 0.31, -0.01], [-0.22, 0.04, 0.61]]}, {"site": "C1", "mean": 1.5, "tensor": [[0.86, -0.35, -0.1], [-0.31, 1.36, -0.76], [-0.11, -0.49, 2.29]]}, {"site": "C2", "mean": 1.58, "tensor": [[2.12, 0.19, 0.92], [0.24, 0.8, -0.24], [0.97, -0.4, 1.83]]}, {"site": "O1", "mean": -1.15, "tensor": [[-0.72, 0.19, 0.24], [0.06, -1.01, 0.25], [0.4, -0.15, -1.71]]}, {"site": "O2", "mean": -1.43, "tensor": [[-1.13, 0.8, 0.14], [0.74, -1.78, 0.38], [-0.11, 0.69, -1.38]]}, {"site": "O3", "mean": -1.55, "tensor": [[-2.24, -0.77, -0.26], [-0.57, -1.27, 0.23], [-0.73, -0.01, -1.15]]}, {"site": "O4", "mean": -1.02, "tensor": [[-0.95, 0, 0.01], [-0.02, -1.06, -0.06], [0.02, -0.2, -1.06]]}, {"site": "O5", "mean": -1.4, "tensor": [[-1.25, 0.11, -0.63], [-0.1, -1.13, 0.38], [-0.28, 0.57, -1.81]]}], "infrared_active_frequencies_cm-1": [61, 65, 78, 93, 96, 110, 115, 117, 142, 145, 149, 154, 157, 163, 174, 177, 188, 193, 215, 216, 279, 285, 339, 341, 417, 425, 455, 474, 502, 502, 518, 538, 556, 560, 647, 657, 735, 736, 776, 778, 1220, 1221, 1260, 1266, 1321, 1323, 1476, 1480, 1566, 1591, 1625, 1693, 1703, 1708, 1944, 1972, 3495, 3499, 3656, 3675], "permittivity_that_each_adds": [0.2, 0.05, 0.72, 0.21, 0.08, 0.37, 0.54, 0.0, 0.0, 0.01, 0.24, 0.0, 0.04, 0.0, 0.02, 0.01, 0.1, 0.19, 0.04, 0.01, 0.02, 0.01, 0.22, 0.1, 0.16, 0.18, 0.01, 0.02, 0.03, 0.04, 0.02, 0.05, 0.03, 0.02, 0.12, 0.0, 0.01, 0.0, 0.01, 0.03, 0.0, 0.04, 0.07, 0.05, 0.04, 0.02, 0.03, 0.01, 0.1, 0.02, 0.0, 0.01, 0.03, 0.0, 0.06, 0.07, 0.0, 0.01, 0.0, 0.01], "other_optical_frequencies_cm-1": [47, 69, 83, 98, 114, 118, 120, 146, 146, 152, 153, 163, 166, 176, 180, 194, 196, 226, 228, 271, 280, 457, 458, 464, 512, 520, 523, 554, 558, 572, 572, 632, 638, 663, 696, 837, 837, 856, 856, 864, 865, 906, 907, 1254, 1255, 1380, 1385, 1458, 1463, 1490, 1490, 1599, 1602, 1624, 1701, 1721, 1723, 2002, 2005, 3498, 3500, 3656, 3687], "highest_polar_longitudinal_frequency_cm-1": 3691}, "structure": {"cell": {"a": 14.295, "b": 5.323, "c": 12.261, "beta": 116.15}, "sites": [["Ba", "4e", 0, 0.1613, 0.25], ["H", "8f", 0.1076, 0.0841, 0.0452], ["H", "8f", 0.1901, 0.2655, 0.8137], ["H", "8f", 0.2324, 0.0814, 0.7489], ["C", "8f", 0.0239, 0.3875, 0.9818], ["C", "8f", 0.2341, 0.1619, 0.5391], ["O", "8f", 0.0111, 0.3575, 0.8776], ["O", "8f", 0.0772, 0.2418, 0.0737], ["O", "8f", 0.1372, 0.1195, 0.4971], ["O", "8f", 0.1881, 0.0896, 0.7901], ["O", "8f", 0.197, 0.4233, 0.3646]], "relaxed_in": "r²SCAN+rVV10", "starting_structure": "a calculated one from the Materials Project"}, "ground_state": {"method": "r²SCAN+rVV10", "program": "dft", "energy_above_hull_meV_per_atom": 49, "magnetic_order": "none"}, "notes_on_the_results": {"notes": ["Of the 4.52 that the ions add to the mean permittivity, 0.72 comes from the vibration at 78 cm⁻¹ (kinetic energy 51% Ba, 37% O and 11% C), 0.54 from that at 115 cm⁻¹ (63% O and 25% Ba) and 0.37 from that at 110 cm⁻¹ (66% O and 26% Ba). The lowest vibration that adds 0.1 or more is at 61 cm⁻¹ (81% O and 16% C), and adds 0.20. The polar vibrations' mean frequency, weighted by what each adds and taken over inverse squares, is 118 cm⁻¹.", "The lowest optical vibration's kinetic energy is 67% Ba and 31% O, and the highest one's 93% H.", "A proton lies in a short hydrogen bond, which harmonic vibrations describe poorly.", "The structure's symmetry forbids piezoelectricity."], "on_the_method": {"known_error": "In our tests against measurements, in r²SCAN, electronic permittivities of main-group and closed-shell compounds were typically 4% too high (65 crystals), and static ones under 20 were 4% off (85, mostly measured at room temperature), but no tested crystal was molecular or hydrogen-bonded."}}, "run_times": {"this_property": ["r²SCAN+rVV10 finite-difference Γ-point phonons with their ground state (42 atoms, 30 k-points): 7.8 min on 16 vCPUs (Intel Xeon).", "r²SCAN DFPT permittivity and Born charges with their ground state (42 atoms, 30 k-points, further k-points of its own for the field's response): 19 s on 16 vCPUs (Intel Xeon).", "Together these used 2.2 vCPU-hours."]}}